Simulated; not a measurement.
{"formula": "Ba4Ag3Ga", "space_group": "Pmm2", "property": "orbital make-up of the electronic states", "method": {"name": "r²SCAN, with Löwdin's projections of the states", "program": "our DFT code", "known_error": "In our tests on 61 crystals, our DFT code and VASP agreed within 0.05 eV on a centre and 1 point on a share nine times in ten, but another choice of orbitals often changes a share by 10 to 60% of itself, and typically moves a centre by 0.1 eV, or by 0.3 for an early metal's d and 0.7 for a metal's p."}, "notes": ["Our DFT code projects the states on free atoms' orbitals, made orthogonal by Löwdin's method, and our own script averages over energy, so counts and shares are approximate.", "A shell's centre is the mean energy of the middle 80% of its filled states, over all its element's atoms, and its marks are the means around their 10% and 90% points. Its count includes its share of the bonds, so a formally empty shell has one too.", "Energies are from the Fermi level, and states are counted down to −12 eV, or −17 for Ba 5p, Ga 4s and Ga 4p. A shell may have gaps between its marks, so its centre is a mean and needn't be a level. Weight in a distant band can pull a mark far out, and the centre too.", "Densities of states are of both spins, and are converged to about 5%, except beside narrow peaks and in dips. Those at the Fermi level are averaged over about 0.1 eV, so beside a steep edge they take in its tail.", "The rest of the states lies in shells that aren't named, such as most elements' outer s, or in no orbital, as between the atoms. Most metals' empty p shells aren't projected on, so their neighbours' counts and shares take in part of that weight.", "The empty d shell of Ba is projected on for the shares, and not for the counts.", "The d shell of Ba is wide enough to take in part of the neighbours' states, so its weight at the Fermi level can be too high.", "These states are calculated without spin–orbit coupling, which would split Ba 5p."], "values": {"filled_shells": {"Ba 5p": {"electrons_per_atom": 6.0, "centre_eV": -14.4, "lower_mark_eV": -14.7, "upper_mark_eV": -14.1}, "Ag 4d": {"electrons_per_atom": 9.9, "centre_eV": -4.97, "lower_mark_eV": -5.5, "upper_mark_eV": -4.5}, "Ga 4s": {"electrons_per_atom": 1.7, "centre_eV": -5.74, "lower_mark_eV": -6.5, "upper_mark_eV": -2.7}, "Ga 4p": {"electrons_per_atom": 3.0, "centre_eV": -1.14, "lower_mark_eV": -4.7, "upper_mark_eV": -0.2}}, "states_at_the_fermi_level_per_eV_per_atom": 0.65, "mean_states_per_eV_per_atom_in_ranges_from_the_fermi_level": {"−1.5 to 0 eV": 0.5, "−0.3 to 0 eV": 0.72, "0 to 0.3 eV": 0.87, "0 to 1.5 eV": 1.14}, "shares_at_the_fermi_level_percent": {"Ba 5d": 59, "Ga 4p": 17, "Ag 4d": 2, "the rest": 22}, "states_at_the_fermi_level_per_eV_per_atom_of_its_element": {"Ba 5d": 0.78, "Ag 4d": 0.027, "Ga 4s": 0.019, "Ga 4p": 0.89}}, "structure": {"cell": {"a": 4.735, "b": 4.963, "c": 12.321}, "sites": [["Ba", "1a", 0, 0, 0], ["Ba", "1b", 0, 0.5, 0.2775], ["Ba", "1c", 0.5, 0, 0.501], ["Ba", "1d", 0.5, 0.5, 0.7818], ["Ag", "1a", 0, 0, 0.7024], ["Ag", "1b", 0, 0.5, 0.5758], ["Ag", "1c", 0.5, 0, 0.1932], ["Ga", "1d", 0.5, 0.5, 0.0785]], "relaxed_in": "r²SCAN", "starting_structure": "a calculated one from the Alexandria database"}, "ground_state": {"method": "r²SCAN", "program": "our DFT code", "energy_above_hull_meV_per_atom": 34, "magnetic_order": "none"}, "notes_on_the_results": {"notes": ["Within 1.5 eV of the Fermi level the density of states, per eV and atom and averaged over about 0.1 eV, is highest (1.63) at +1.00 eV. Within 1.5 eV of the Fermi level it is lowest (0.087) at the lower end of that range."]}, "run_times": {"this_property": ["Our DFT code, r²SCAN single point with density of states, 2 runs (8 atoms, 168 k-points, 1,092-point k-mesh for the density of states): 57 to 65 s each on 16 vCPUs (AMD EPYC).", "Of these, the runs added for the analysis of the shells (methods run: r²SCAN) used 15 vCPU-minutes.", "Of these, the runs added for the analysis of the Fermi level (methods run: r²SCAN) used 17 vCPU-minutes.", "A calculation may also rest on runs that weren't added for it."]}}